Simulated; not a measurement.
{"formula": "LaIn2", "space_group": "Imma", "property": "phonon spectrum", "method": {"name": "harmonic phonons by finite displacements in r²SCAN", "program": "The DFT code for the forces and phonopy 4.13 for the interpolation, with our own scripts for the force constants and sums", "known_error": "In our tests on crystals that r²SCAN makes magnetic metals, the highest optical frequency at Γ, without any longitudinal shift, was typically 4% from the measured one and at worst 19% (12 crystals), but it gave a stable ferromagnet (hcp Co) a large imaginary mode in two programs."}, "notes": ["The force constants are from frozen waves at 12 distinct wavevectors, on a superlattice that is at least 18 Å across.", "The electrons are smeared by 0.15 eV, which weakens any anomaly that comes from the Fermi surface.", "The sums over the modes are given whether or not the crystal survives to each temperature, and leave out anharmonicity, thermal expansion, the electrons' part and the spins' part.", "The k-points can move a metal's low modes far: in our tests a denser mesh raised one by half in one metal, and made a large imaginary one real in another.", "The spectrum is that of this magnetic state, and weak moments that the real metal lacks could hide an instability.", "An instability that the Fermi surface causes between the calculated wavevectors could be missed, as could a weak one to a uniform strain.", "The Debye temperature is that of a Debye spectrum with the same mean frequency, and can lie far from the usual one, which rests on the sound waves.", "The dispersion's lines are in the reciprocal axes of the conventional cell, and run from Γ up to the wave that doubles the primitive cell. A point with * is interpolated, which is least sure for the lowest branches, and can make a real mode imaginary.", "Wavevectors q are in the reciprocal axes of the conventional cell."], "caution": "The crystal's structure or ground state is in some doubt; see the notes after the results.", "structure": {"cell": {"a": 4.778, "b": 7.75, "c": 9.219}, "sites": [["La", "4e", 0, 0.25, 0.0597], ["In", "8h", 0, 0.0536, 0.6597]], "relaxed_in": "r²SCAN", "starting_structure": "a calculated one from the Materials Project"}, "values": {"has_imaginary_modes": false, "highest_frequency_cm-1": 157, "optical_frequencies_at_gamma_cm-1": [49, 66, 68, 76, 84, 93, 94, 105, 108, 119, 122, 127, 141, 151, 155], "frequencies_at_zone_boundary_cm-1": {"q = (0, 1/2, 1/2)": [40, 47, 54, 55, 57, 75, 88, 89, 92, 94, 97, 100, 109, 129, 130, 133, 152, 155], "q = (0, 0, 1)": [44, 58, 68, 68, 69, 77, 82, 91, 93, 99, 99, 103, 108, 117, 120, 139, 151, 157], "q = (1/2, 0, 1/2)": [50, 54, 58, 66, 69, 72, 77, 89, 89, 95, 97, 108, 115, 123, 136, 141, 142, 146], "q = (1/2, 1/2, 0)": [51, 51, 58, 58, 72, 72, 86, 86, 90, 90, 109, 109, 115, 115, 138, 138, 147, 147]}, "dispersion_cm-1": {"(ζ, 0, 0)": {"ζ = 0": [0, 0, 0, 49, 66, 68, 76, 84, 93, 94, 105, 108, 119, 122, 127, 141, 151, 155], "ζ = 1/4*": [38, 40, 51, 58, 68, 76, 78, 83, 88, 92, 96, 108, 116, 120, 121, 142, 151, 154], "ζ = 1/2": [52, 55, 59, 62, 66, 72, 82, 85, 87, 96, 103, 110, 111, 122, 135, 141, 145, 147], "ζ = 3/4*": [47, 58, 59, 64, 65, 77, 80, 86, 92, 98, 103, 113, 115, 118, 127, 137, 148, 153], "ζ = 1": [44, 58, 68, 68, 69, 77, 82, 91, 93, 99, 99, 103, 108, 117, 120, 139, 151, 157]}, "(0, ζ, 0)": {"ζ = 0": [0, 0, 0, 49, 66, 68, 76, 84, 93, 94, 105, 108, 119, 122, 127, 141, 151, 155], "ζ = 1/4*": [23, 26, 36, 47, 66, 70, 77, 84, 92, 93, 104, 109, 116, 120, 128, 141, 152, 155], "ζ = 1/2": [37, 48, 53, 58, 66, 79, 79, 83, 86, 92, 100, 107, 113, 117, 129, 140, 152, 155], "ζ = 3/4*": [44, 60, 63, 63, 68, 79, 83, 89, 91, 95, 99, 102, 111, 112, 127, 140, 151, 157], "ζ = 1": [44, 58, 68, 68, 69, 77, 82, 91, 93, 99, 99, 103, 108, 117, 120, 139, 151, 157]}, "(0, 0, ζ)": {"ζ = 0": [0, 0, 0, 49, 66, 68, 76, 84, 93, 94, 105, 108, 119, 122, 127, 141, 151, 155], "ζ = 1/4*": [19, 20, 28, 50, 66, 71, 72, 85, 94, 95, 103, 108, 118, 125, 125, 139, 151, 155], "ζ = 1/2": [35, 40, 52, 57, 66, 67, 75, 89, 93, 98, 98, 106, 118, 121, 132, 133, 151, 156], "ζ = 3/4*": [42, 56, 58, 66, 68, 76, 83, 88, 93, 94, 99, 103, 116, 118, 125, 137, 151, 157], "ζ = 1": [44, 58, 68, 68, 69, 77, 82, 91, 93, 99, 99, 103, 108, 117, 120, 139, 151, 157]}}, "density_of_states": {"bin_width_cm-1": 10, "percent_of_modes": [0, 0, 1, 2, 6, 10, 7, 10, 12, 11, 8, 8, 7, 6, 6, 7]}, "mean_frequency_cm-1": 95, "mean_frequency_by_element_cm-1": {"La": 91, "In": 97}, "debye_temperature_of_the_mean_frequency_K": 182, "widest_gap_cm-1": 0, "zero_point_energy_meV_per_atom": 17.7, "vibrational_free_energy_meV_per_atom": {"50 K": 16, "100 K": 8, "200 K": -22, "298 K": -65, "600 K": -240, "1000 K": -532}, "vibrational_entropy_J_per_K_mol_atoms": {"50 K": 8.4, "100 K": 20.9, "200 K": 36.7, "298 K": 46.4, "600 K": 63.6, "1000 K": 76.3}, "isochoric_heat_capacity_J_per_K_mol_atoms": {"50 K": 14.1, "100 K": 21.2, "200 K": 23.9, "298 K": 24.5, "600 K": 24.8, "1000 K": 24.9}, "isochoric_specific_heat_at_298_K_J_per_g_K": 0.199, "mean_on_site_force_constant_N_per_m": {"La": 72, "In": 73}, "rms_displacement_along_one_axis_at_298_K_Å": {"La": 0.094, "In": 0.11}, "rms_displacement_along_one_axis_at_0_K_Å": {"La": 0.038, "In": 0.043}, "rms_displacement_by_axis_at_298_K_Å": {"La": {"a": 0.096, "b": 0.087, "c": 0.1}, "In": {"a": 0.096, "b": 0.123, "c": 0.108}}}, "ground_state": {"method": "r²SCAN", "program": "dft", "energy_above_hull_meV_per_atom": 0, "magnetic_order": "ferromagnetic"}, "notes_on_the_results": {"notes": ["The zone's boundary is listed only where a wave doubles the cell. The softest mode there has 77% of its kinetic energy on In and 23% on La. In moves furthest.", "The spectrum has no gap wider than 6 cm⁻¹.", "The forces are those of its calculated ferromagnetic order at 0 K.", "The remaining notes are on the crystal's structure and ground state.", "Learned potentials relaxed some other structures of this formula and put them higher, and DFT didn't calculate them, so one may still be lower.", "DFT often gives a metal weak moments that the real one lacks, so this one's may not be real."]}, "run_times": {"this_property": ["r²SCAN single point, 58 runs (spin-polarised): from 50 s (6 atoms, 512 k-points) to 6.3 min (24 atoms, 128 k-points) on 16 vCPUs (AMD EPYC), summing to 2.9 h.", "phonopy, phonon spectrum and thermal properties from given force constants (6 atoms): 2 s on 4 vCPUs (AMD EPYC).", "phonopy, phonon density of states from given force constants (6 atoms): 2 s on 4 vCPUs (AMD EPYC).", "phonopy, phonon dispersion from given force constants (6 atoms): 2 s on 4 vCPUs (AMD EPYC).", "Together these used 46 vCPU-hours."]}}